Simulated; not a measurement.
{"formula": "Mn2SiO4", "space_group": "Pnma", "property": "shifts of the vibrations at Γ with pressure", "method": {"name": "harmonic modes at Γ, from force constants by displacements in r²SCAN+U, in cells with 2% less and more volume, with the shape and atoms relaxed, in the same magnetic order", "program": "The DFT code, with our own scripts for the modes and their slopes", "known_error": "We haven't tested a magnet's slopes against measurement, but in 14 insulators without moments, half of 62 measured slopes, all under 10 cm⁻¹ per GPa, were met within 0.4."}, "notes": ["A Grüneisen parameter is −d ln ν/d ln V, and a slope is that times the frequency over the bulk modulus, both at zero pressure and 0 K.", "In our tests, two codes' Grüneisen parameters differed by up to 0.15 for lines above 170 cm⁻¹, and mostly by up to 0.4 for those from 90 to 150, and none under 90 was compared. For a line near 90 cm⁻¹ that pressure softens fast, they were −5.9 and −4.4.", "Polar modes are taken at their transverse frequencies.", "The remaining notes are on the crystal's structure and ground state.", "In our tests on oxides of divalent Mn or Ni, the gap in r²SCAN with a U was mostly too narrow, by up to 1.8 eV.", "r²SCAN+U can choose the wrong magnetic order, or give one to a crystal that really has none."], "structure": {"cell": {"a": 10.586, "b": 6.273, "c": 4.903}, "sites": [["Mn", "4a", 0, 0, 0], ["Mn", "4c", 0.219, 0.25, 0.486], ["Si", "4c", 0.4034, 0.25, 0.9269], ["O", "4c", 0.0467, 0.25, 0.7105], ["O", "4c", 0.4063, 0.25, 0.2575], ["O", "8d", 0.164, 0.5415, 0.2867]], "relaxed_in": "r²SCAN+U (U = 1.7 eV on Mn)", "starting_structure": "a measured one from the Crystallography Open Database"}, "values": {"highest_mode_slope_cm-1_per_GPa": 5.3, "highest_mode_gruneisen_parameter": 0.71, "least_gruneisen_parameter_of_modes_from_50_cm-1": -0.2, "modes": [{"frequency_cm-1": 51, "symmetry": "Au", "allowed_in": "neither Raman nor infrared", "gruneisen_parameter": 1.4, "slope_cm-1_per_GPa": 0.5, "kinetic_energy_and_motion": "Mn 76%, O 17%"}, {"frequency_cm-1": 99, "symmetry": "B2u", "allowed_in": "infrared", "gruneisen_parameter": -0.2, "slope_cm-1_per_GPa": -0.2, "kinetic_energy_and_motion": "Mn 94%"}, {"frequency_cm-1": 101, "symmetry": "B3u", "allowed_in": "infrared", "gruneisen_parameter": 2.1, "slope_cm-1_per_GPa": 1.7, "kinetic_energy_and_motion": "Mn 55%, O 30%, Si 15%"}, {"frequency_cm-1": 110, "symmetry": "Au", "allowed_in": "neither Raman nor infrared", "gruneisen_parameter": 0.4, "slope_cm-1_per_GPa": 0.4, "kinetic_energy_and_motion": "Mn 56%, O 30%"}, {"frequency_cm-1": 116, "symmetry": "B3g", "allowed_in": "Raman", "gruneisen_parameter": 0.6, "slope_cm-1_per_GPa": 0.5, "kinetic_energy_and_motion": "Mn 71%, O 23%"}, {"frequency_cm-1": 120, "symmetry": "Ag", "allowed_in": "Raman", "gruneisen_parameter": 1.8, "slope_cm-1_per_GPa": 1.7, "kinetic_energy_and_motion": "Mn 78%, O 17%"}, {"frequency_cm-1": 126, "symmetry": "B1g", "allowed_in": "Raman", "gruneisen_parameter": 3.3, "slope_cm-1_per_GPa": 3.3, "kinetic_energy_and_motion": "Mn 49%, O 42%"}, {"frequency_cm-1": 136, "symmetry": "B1u", "allowed_in": "infrared", "gruneisen_parameter": 1.4, "slope_cm-1_per_GPa": 1.5, "kinetic_energy_and_motion": "Mn 83%"}, {"frequency_cm-1": 141, "symmetry": "Au", "allowed_in": "neither Raman nor infrared", "gruneisen_parameter": 1.3, "slope_cm-1_per_GPa": 1.4, "kinetic_energy_and_motion": "Mn 89%"}, {"frequency_cm-1": 149, "symmetry": "B2g", "allowed_in": "Raman", "gruneisen_parameter": 1.3, "slope_cm-1_per_GPa": 1.6, "kinetic_energy_and_motion": "Mn 81%"}, {"frequency_cm-1": 151, "symmetry": "B2u", "allowed_in": "infrared", "gruneisen_parameter": 1.5, "slope_cm-1_per_GPa": 1.7, "kinetic_energy_and_motion": "Mn 97%"}, {"frequency_cm-1": 162, "symmetry": "B3u", "allowed_in": "infrared", "gruneisen_parameter": 1.5, "slope_cm-1_per_GPa": 1.9, "kinetic_energy_and_motion": "Mn 79%"}, {"frequency_cm-1": 165, "symmetry": "Ag", "allowed_in": "Raman", "gruneisen_parameter": 0.9, "slope_cm-1_per_GPa": 1.2, "kinetic_energy_and_motion": "Mn 67%, O 19%"}, {"frequency_cm-1": 168, "symmetry": "B3u", "allowed_in": "infrared", "gruneisen_parameter": 1.3, "slope_cm-1_per_GPa": 1.7, "kinetic_energy_and_motion": "Mn 86%"}, {"frequency_cm-1": 168, "symmetry": "B1u", "allowed_in": "infrared", "gruneisen_parameter": 1.8, "slope_cm-1_per_GPa": 2.3, "kinetic_energy_and_motion": "Mn 93%"}, {"frequency_cm-1": 175, "symmetry": "B1u", "allowed_in": "infrared", "gruneisen_parameter": 1.11, "slope_cm-1_per_GPa": 1.5, "kinetic_energy_and_motion": "Mn 90%"}, {"frequency_cm-1": 176, "symmetry": "B3g", "allowed_in": "Raman", "gruneisen_parameter": 2.3, "slope_cm-1_per_GPa": 3.2, "kinetic_energy_and_motion": "O 87%; turns SiO₄ groups"}, {"frequency_cm-1": 180, "symmetry": "B2u", "allowed_in": "infrared", "gruneisen_parameter": 1.66, "slope_cm-1_per_GPa": 2.4, "kinetic_energy_and_motion": "Mn 82%"}, {"frequency_cm-1": 182, "symmetry": "Au", "allowed_in": "neither Raman nor infrared", "gruneisen_parameter": 1.81, "slope_cm-1_per_GPa": 2.6, "kinetic_energy_and_motion": "Mn 81%, O 19%"}, {"frequency_cm-1": 199, "symmetry": "B2g", "allowed_in": "Raman", "gruneisen_parameter": 1.52, "slope_cm-1_per_GPa": 2.4, "kinetic_energy_and_motion": "Mn 48%, O 37%"}, {"frequency_cm-1": 216, "symmetry": "B1g", "allowed_in": "Raman", "gruneisen_parameter": 1.2, "slope_cm-1_per_GPa": 2.0, "kinetic_energy_and_motion": "O 74%, Mn 25%; turns SiO₄ groups"}, {"frequency_cm-1": 218, "symmetry": "B1u", "allowed_in": "infrared", "gruneisen_parameter": 1.13, "slope_cm-1_per_GPa": 1.9, "kinetic_energy_and_motion": "Mn 45%, O 29%, Si 26%"}, {"frequency_cm-1": 229, "symmetry": "B2u", "allowed_in": "infrared", "gruneisen_parameter": 2.32, "slope_cm-1_per_GPa": 4.2, "kinetic_energy_and_motion": "O 88%; turns SiO₄ groups"}, {"frequency_cm-1": 241, "symmetry": "B3u", "allowed_in": "infrared", "gruneisen_parameter": 2.13, "slope_cm-1_per_GPa": 4.0, "kinetic_energy_and_motion": "Mn 79%, O 20%"}, {"frequency_cm-1": 243, "symmetry": "Ag", "allowed_in": "Raman", "gruneisen_parameter": 1.79, "slope_cm-1_per_GPa": 3.4, "kinetic_energy_and_motion": "O 60%, Mn 24%, Si 16%; shifts SiO₄ groups"}, {"frequency_cm-1": 244, "symmetry": "Au", "allowed_in": "neither Raman nor infrared", "gruneisen_parameter": 1.72, "slope_cm-1_per_GPa": 3.3, "kinetic_energy_and_motion": "O 71%, Mn 29%; turns SiO₄ groups"}, {"frequency_cm-1": 248, "symmetry": "Ag", "allowed_in": "Raman", "gruneisen_parameter": 2.2, "slope_cm-1_per_GPa": 4.3, "kinetic_energy_and_motion": "O 48%, Mn 29%, Si 23%; shifts SiO₄ groups"}, {"frequency_cm-1": 263, "symmetry": "B3u", "allowed_in": "infrared", "gruneisen_parameter": 1.62, "slope_cm-1_per_GPa": 3.4, "kinetic_energy_and_motion": "Mn 63%, O 30%"}, {"frequency_cm-1": 264, "symmetry": "B2g", "allowed_in": "Raman", "gruneisen_parameter": 1.18, "slope_cm-1_per_GPa": 2.5, "kinetic_energy_and_motion": "Mn 38%, O 38%, Si 23%"}, {"frequency_cm-1": 269, "symmetry": "B3g", "allowed_in": "Raman", "gruneisen_parameter": 1.83, "slope_cm-1_per_GPa": 3.9, "kinetic_energy_and_motion": "O 50%, Si 35%; shifts SiO₄ groups"}, {"frequency_cm-1": 273, "symmetry": "B1g", "allowed_in": "Raman", "gruneisen_parameter": 1.82, "slope_cm-1_per_GPa": 3.9, "kinetic_energy_and_motion": "O 51%, Si 31%, Mn 17%; shifts SiO₄ groups"}, {"frequency_cm-1": 277, "symmetry": "B1u", "allowed_in": "infrared", "gruneisen_parameter": 1.83, "slope_cm-1_per_GPa": 4.0, "kinetic_energy_and_motion": "O 48%, Mn 42%; stretches Mn–O"}, {"frequency_cm-1": 281, "symmetry": "B2g", "allowed_in": "Raman", "gruneisen_parameter": 1.29, "slope_cm-1_per_GPa": 2.9, "kinetic_energy_and_motion": "O 51%, Si 27%, Mn 22%; shifts SiO₄ groups"}, {"frequency_cm-1": 281, "symmetry": "B2u", "allowed_in": "infrared", "gruneisen_parameter": 1.62, "slope_cm-1_per_GPa": 3.6, "kinetic_energy_and_motion": "Mn 54%, O 37%; stretches Mn–O"}, {"frequency_cm-1": 283, "symmetry": "Ag", "allowed_in": "Raman", "gruneisen_parameter": 1.53, "slope_cm-1_per_GPa": 3.4, "kinetic_energy_and_motion": "O 90%; turns SiO₄ groups"}, {"frequency_cm-1": 290, "symmetry": "Au", "allowed_in": "neither Raman nor infrared", "gruneisen_parameter": 1.66, "slope_cm-1_per_GPa": 3.8, "kinetic_energy_and_motion": "O 46%, Mn 46%; stretches Mn–O"}, {"frequency_cm-1": 298, "symmetry": "B2g", "allowed_in": "Raman", "gruneisen_parameter": 1.88, "slope_cm-1_per_GPa": 4.4, "kinetic_energy_and_motion": "O 95%; turns SiO₄ groups"}, {"frequency_cm-1": 298, "symmetry": "B1g", "allowed_in": "Raman", "gruneisen_parameter": 1.54, "slope_cm-1_per_GPa": 3.6, "kinetic_energy_and_motion": "O 91%; turns SiO₄ groups"}, {"frequency_cm-1": 302, "symmetry": "Au", "allowed_in": "neither Raman nor infrared", "gruneisen_parameter": 2.24, "slope_cm-1_per_GPa": 5.3, "kinetic_energy_and_motion": "O 82%, Mn 17%; turns SiO₄ groups"}, {"frequency_cm-1": 310, "symmetry": "B3g", "allowed_in": "Raman", "gruneisen_parameter": 1.34, "slope_cm-1_per_GPa": 3.3, "kinetic_energy_and_motion": "O 99%; turns SiO₄ groups"}, {"frequency_cm-1": 312, "symmetry": "B1u", "allowed_in": "infrared", "gruneisen_parameter": 1.75, "slope_cm-1_per_GPa": 4.3, "kinetic_energy_and_motion": "O 85%; turns SiO₄ groups"}, {"frequency_cm-1": 322, "symmetry": "B3u", "allowed_in": "infrared", "gruneisen_parameter": 1.55, "slope_cm-1_per_GPa": 3.9, "kinetic_energy_and_motion": "Mn 63%, O 32%; stretches Mn–O"}, {"frequency_cm-1": 328, "symmetry": "B3u", "allowed_in": "infrared", "gruneisen_parameter": 1.43, "slope_cm-1_per_GPa": 3.7, "kinetic_energy_and_motion": "O 90%; turns SiO₄ groups"}, {"frequency_cm-1": 334, "symmetry": "B2u", "allowed_in": "infrared", "gruneisen_parameter": 1.98, "slope_cm-1_per_GPa": 5.2, "kinetic_energy_and_motion": "O 96%; turns SiO₄ groups"}, {"frequency_cm-1": 341, "symmetry": "B1u", "allowed_in": "infrared", "gruneisen_parameter": 1.19, "slope_cm-1_per_GPa": 3.2, "kinetic_energy_and_motion": "Mn 72%, O 18%; stretches Mn–O"}, {"frequency_cm-1": 374, "symmetry": "B1g", "allowed_in": "Raman", "gruneisen_parameter": 0.81, "slope_cm-1_per_GPa": 2.4, "kinetic_energy_and_motion": "O 100%; bends SiO₄ groups"}, {"frequency_cm-1": 382, "symmetry": "Ag", "allowed_in": "Raman", "gruneisen_parameter": 1.43, "slope_cm-1_per_GPa": 4.3, "kinetic_energy_and_motion": "O 95%; bends SiO₄ groups"}, {"frequency_cm-1": 385, "symmetry": "B2g", "allowed_in": "Raman", "gruneisen_parameter": 1.2, "slope_cm-1_per_GPa": 3.6, "kinetic_energy_and_motion": "O 96%; bends SiO₄ groups"}, {"frequency_cm-1": 395, "symmetry": "B3g", "allowed_in": "Raman", "gruneisen_parameter": 1.1, "slope_cm-1_per_GPa": 3.4, "kinetic_energy_and_motion": "O 98%; bends SiO₄ groups"}, {"frequency_cm-1": 418, "symmetry": "Au", "allowed_in": "neither Raman nor infrared", "gruneisen_parameter": 0.69, "slope_cm-1_per_GPa": 2.3, "kinetic_energy_and_motion": "O 96%; bends SiO₄ groups"}, {"frequency_cm-1": 424, "symmetry": "B2u", "allowed_in": "infrared", "gruneisen_parameter": 0.84, "slope_cm-1_per_GPa": 2.8, "kinetic_energy_and_motion": "O 96%; bends SiO₄ groups"}, {"frequency_cm-1": 433, "symmetry": "B1u", "allowed_in": "infrared", "gruneisen_parameter": 1.28, "slope_cm-1_per_GPa": 4.4, "kinetic_energy_and_motion": "O 92%; bends SiO₄ groups"}, {"frequency_cm-1": 452, "symmetry": "B3u", "allowed_in": "infrared", "gruneisen_parameter": 0.91, "slope_cm-1_per_GPa": 3.2, "kinetic_energy_and_motion": "O 92%; bends SiO₄ groups"}, {"frequency_cm-1": 464, "symmetry": "B2u", "allowed_in": "infrared", "gruneisen_parameter": 0.25, "slope_cm-1_per_GPa": 0.9, "kinetic_energy_and_motion": "O 73%, Si 25%; bends SiO₄ groups"}, {"frequency_cm-1": 466, "symmetry": "Au", "allowed_in": "neither Raman nor infrared", "gruneisen_parameter": 0.35, "slope_cm-1_per_GPa": 1.3, "kinetic_energy_and_motion": "O 74%, Si 23%; bends SiO₄ groups"}, {"frequency_cm-1": 489, "symmetry": "B1u", "allowed_in": "infrared", "gruneisen_parameter": 0.43, "slope_cm-1_per_GPa": 1.6, "kinetic_energy_and_motion": "O 88%; bends SiO₄ groups"}, {"frequency_cm-1": 491, "symmetry": "B3u", "allowed_in": "infrared", "gruneisen_parameter": 0.57, "slope_cm-1_per_GPa": 2.2, "kinetic_energy_and_motion": "O 71%, Si 27%; bends SiO₄ groups"}, {"frequency_cm-1": 502, "symmetry": "Ag", "allowed_in": "Raman", "gruneisen_parameter": 0.34, "slope_cm-1_per_GPa": 1.3, "kinetic_energy_and_motion": "O 82%, Si 18%; bends SiO₄ groups"}, {"frequency_cm-1": 533, "symmetry": "B2g", "allowed_in": "Raman", "gruneisen_parameter": 0.53, "slope_cm-1_per_GPa": 2.2, "kinetic_energy_and_motion": "O 85%; bends SiO₄ groups"}, {"frequency_cm-1": 539, "symmetry": "B1u", "allowed_in": "infrared", "gruneisen_parameter": 0.55, "slope_cm-1_per_GPa": 2.3, "kinetic_energy_and_motion": "O 71%, Si 28%; bends SiO₄ groups"}, {"frequency_cm-1": 542, "symmetry": "B3g", "allowed_in": "Raman", "gruneisen_parameter": 0.39, "slope_cm-1_per_GPa": 1.6, "kinetic_energy_and_motion": "O 87%; bends SiO₄ groups"}, {"frequency_cm-1": 544, "symmetry": "B1g", "allowed_in": "Raman", "gruneisen_parameter": 0.42, "slope_cm-1_per_GPa": 1.8, "kinetic_energy_and_motion": "O 88%; bends SiO₄ groups"}, {"frequency_cm-1": 549, "symmetry": "B3u", "allowed_in": "infrared", "gruneisen_parameter": 0.6, "slope_cm-1_per_GPa": 2.6, "kinetic_energy_and_motion": "O 71%, Si 26%; bends SiO₄ groups"}, {"frequency_cm-1": 561, "symmetry": "Ag", "allowed_in": "Raman", "gruneisen_parameter": 0.64, "slope_cm-1_per_GPa": 2.8, "kinetic_energy_and_motion": "O 75%, Si 25%; bends SiO₄ groups"}, {"frequency_cm-1": 575, "symmetry": "B2g", "allowed_in": "Raman", "gruneisen_parameter": 0.65, "slope_cm-1_per_GPa": 3.0, "kinetic_energy_and_motion": "O 75%, Si 23%; bends SiO₄ groups"}, {"frequency_cm-1": 806, "symmetry": "Ag", "allowed_in": "Raman", "gruneisen_parameter": 0.59, "slope_cm-1_per_GPa": 3.8, "kinetic_energy_and_motion": "O 81%, Si 19%; stretches Si–O"}, {"frequency_cm-1": 811, "symmetry": "B3u", "allowed_in": "infrared", "gruneisen_parameter": 0.57, "slope_cm-1_per_GPa": 3.6, "kinetic_energy_and_motion": "O 91%; stretches Si–O"}, {"frequency_cm-1": 816, "symmetry": "B1u", "allowed_in": "infrared", "gruneisen_parameter": 0.56, "slope_cm-1_per_GPa": 3.6, "kinetic_energy_and_motion": "O 99%; stretches Si–O symmetrically"}, {"frequency_cm-1": 816, "symmetry": "B2g", "allowed_in": "Raman", "gruneisen_parameter": 0.59, "slope_cm-1_per_GPa": 3.8, "kinetic_energy_and_motion": "O 83%, Si 17%; stretches Si–O"}, {"frequency_cm-1": 838, "symmetry": "Ag", "allowed_in": "Raman", "gruneisen_parameter": 0.56, "slope_cm-1_per_GPa": 3.7, "kinetic_energy_and_motion": "O 76%, Si 24%; stretches Si–O"}, {"frequency_cm-1": 841, "symmetry": "B2g", "allowed_in": "Raman", "gruneisen_parameter": 0.57, "slope_cm-1_per_GPa": 3.8, "kinetic_energy_and_motion": "O 74%, Si 26%; stretches Si–O"}, {"frequency_cm-1": 845, "symmetry": "B3u", "allowed_in": "infrared", "gruneisen_parameter": 0.57, "slope_cm-1_per_GPa": 3.8, "kinetic_energy_and_motion": "O 69%, Si 31%; stretches Si–O antisymmetrically"}, {"frequency_cm-1": 861, "symmetry": "B2u", "allowed_in": "infrared", "gruneisen_parameter": 0.56, "slope_cm-1_per_GPa": 3.8, "kinetic_energy_and_motion": "O 57%, Si 42%; stretches Si–O antisymmetrically"}, {"frequency_cm-1": 868, "symmetry": "B3g", "allowed_in": "Raman", "gruneisen_parameter": 0.55, "slope_cm-1_per_GPa": 3.8, "kinetic_energy_and_motion": "O 55%, Si 45%; stretches Si–O antisymmetrically"}, {"frequency_cm-1": 884, "symmetry": "Au", "allowed_in": "neither Raman nor infrared", "gruneisen_parameter": 0.53, "slope_cm-1_per_GPa": 3.7, "kinetic_energy_and_motion": "O 56%, Si 43%; stretches Si–O antisymmetrically"}, {"frequency_cm-1": 893, "symmetry": "B1g", "allowed_in": "Raman", "gruneisen_parameter": 0.52, "slope_cm-1_per_GPa": 3.7, "kinetic_energy_and_motion": "O 54%, Si 45%; stretches Si–O antisymmetrically"}, {"frequency_cm-1": 908, "symmetry": "B1u", "allowed_in": "infrared", "gruneisen_parameter": 0.54, "slope_cm-1_per_GPa": 3.9, "kinetic_energy_and_motion": "O 58%, Si 42%; stretches Si–O antisymmetrically"}, {"frequency_cm-1": 934, "symmetry": "Ag", "allowed_in": "Raman", "gruneisen_parameter": 0.72, "slope_cm-1_per_GPa": 5.3, "kinetic_energy_and_motion": "O 56%, Si 44%; stretches Si–O antisymmetrically"}, {"frequency_cm-1": 938, "symmetry": "B1u", "allowed_in": "infrared", "gruneisen_parameter": 0.69, "slope_cm-1_per_GPa": 5.1, "kinetic_energy_and_motion": "O 55%, Si 45%; stretches Si–O antisymmetrically"}, {"frequency_cm-1": 944, "symmetry": "B2g", "allowed_in": "Raman", "gruneisen_parameter": 0.71, "slope_cm-1_per_GPa": 5.3, "kinetic_energy_and_motion": "O 56%, Si 44%; stretches Si–O antisymmetrically"}, {"frequency_cm-1": 945, "symmetry": "B3u", "allowed_in": "infrared", "gruneisen_parameter": 0.71, "slope_cm-1_per_GPa": 5.3, "kinetic_energy_and_motion": "O 54%, Si 46%; stretches Si–O antisymmetrically"}], "bulk_modulus_GPa": 127, "percent_change_of_axes_for_1_percent_of_volume": {"a": 0.49, "b": 0.28, "c": 0.22}}, "measured": ["Measured: bulk modulus 128.8 GPa (olivine, single crystal, 298 K, adiabatic, Hill average of single-crystal constants, resonance).", "Measured: bulk modulus 131 GPa (olivine).", "Measured: bulk modulus 128 GPa (300 K, isothermal, isotropic average)."], "ground_state": {"method": "r²SCAN+U", "program": "dft", "energy_above_hull_meV_per_atom": 0, "magnetic_order": "antiferromagnetic"}, "notes_on_the_results": {"notes": ["A separate calculation of its harmonic spectrum, by frozen waves, found no imaginary mode at its own wavevectors."]}, "run_times": {"this_property": ["r²SCAN+U relaxation in a fixed cell, 6 runs (28 atoms, 120 k-points, spin-polarised): from 28 s (1 step) to 63 s (5 steps) on 16 vCPUs (AMD EPYC), summing to 4.6 min.", "r²SCAN+U finite-difference Γ-point phonons with their ground state, 3 runs (28 atoms, 48 k-points, spin-polarised): 11 to 15 min each on 16 vCPUs, summing to 37 min.", "Together these used 11 vCPU-hours."]}}